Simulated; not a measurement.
{"formula": "Tb2Ru2O7", "space_group": "Fd-3m", "property": "shifts of the vibrations at Γ with pressure", "method": {"name": "harmonic modes at Γ, from force constants by displacements in r²SCAN, in cells with 1% less and more volume, with the shape and atoms relaxed, in the same magnetic order", "program": "Our DFT code, with our own scripts for the modes and their slopes", "known_error": "We haven't tested a magnet's slopes against measurement, but in 14 insulators without moments, half of 62 measured slopes, all under 10 cm⁻¹ per GPa, were met within 0.4."}, "notes": ["A Grüneisen parameter is −d ln ν/d ln V, and a slope is that times the frequency over the bulk modulus, both at zero pressure and 0 K.", "In our tests, two codes' Grüneisen parameters differed by up to 0.15 for lines above 170 cm⁻¹, and mostly by up to 0.4 for those from 90 to 150, and none under 90 was compared. For a line near 90 cm⁻¹ that pressure softens fast, they were −5.9 and −4.4.", "Polar modes are taken at their transverse frequencies.", "The magnetic order lowers the symmetry, and so splits some lines. Their means are given.", "Our tests of these vibrations against measurement had no crystal with a partly filled 4f shell in the core.", "The remaining notes are on the crystal's structure and ground state.", "Tb is calculated as trivalent, with its 4f electrons held in the core, so their moment and levels are left out. Its PAW file is pslibrary's, regenerated with an added f projector that was set by agreement with VASP.", "Tb's filled 4f level can really lie above the anions' bands, and narrow the gap greatly.", "r²SCAN can choose the wrong magnetic order, or give one to a crystal that really has none."], "caution": "The crystal's structure or ground state is in some doubt; see the notes after the results.", "structure": {"origin_choice": 2, "cell": {"a": 10.173}, "sites": [["Tb", "16c", 0, 0, 0], ["Ru", "16d", 0.5, 0.5, 0.5], ["O", "8a", 0.125, 0.125, 0.125], ["O", "48f", 0.4143, 0.125, 0.125]], "relaxed_in": "r²SCAN", "starting_structure": "a calculated one from the Materials Project"}, "values": {"highest_mode_slope_cm-1_per_GPa": 5.0, "highest_mode_gruneisen_parameter": 1.53, "least_gruneisen_parameter_of_modes_from_50_cm-1": 0.44, "modes": [{"frequency_cm-1": 61, "symmetry": "T2u", "allowed_in": "neither Raman nor infrared", "gruneisen_parameter": 5.0, "slope_cm-1_per_GPa": 1.4, "kinetic_energy_and_motion": "Tb 99%"}, {"frequency_cm-1": 90, "symmetry": "Eu", "allowed_in": "neither Raman nor infrared", "gruneisen_parameter": 2.0, "slope_cm-1_per_GPa": 0.9, "kinetic_energy_and_motion": "Tb 86%"}, {"frequency_cm-1": 113, "symmetry": "T1u", "allowed_in": "infrared", "gruneisen_parameter": 3.5, "slope_cm-1_per_GPa": 1.9, "kinetic_energy_and_motion": "Tb 46%, Ru 43%"}, {"frequency_cm-1": 142, "symmetry": "T1u", "allowed_in": "infrared", "gruneisen_parameter": 0.6, "slope_cm-1_per_GPa": 0.4, "kinetic_energy_and_motion": "Tb 89%"}, {"frequency_cm-1": 185, "symmetry": "T2u", "allowed_in": "neither Raman nor infrared", "gruneisen_parameter": 1.17, "slope_cm-1_per_GPa": 1.0, "kinetic_energy_and_motion": "Ru 90%"}, {"frequency_cm-1": 227, "symmetry": "Eu", "allowed_in": "neither Raman nor infrared", "gruneisen_parameter": 1.25, "slope_cm-1_per_GPa": 1.3, "kinetic_energy_and_motion": "Ru 59%, O 28%"}, {"frequency_cm-1": 242, "symmetry": "T1u", "allowed_in": "infrared", "gruneisen_parameter": 1.66, "slope_cm-1_per_GPa": 1.9, "kinetic_energy_and_motion": "Ru 60%, O 35%"}, {"frequency_cm-1": 242, "symmetry": "A2u", "allowed_in": "neither Raman nor infrared", "gruneisen_parameter": 2.32, "slope_cm-1_per_GPa": 2.7, "kinetic_energy_and_motion": "Tb 56%, Ru 34%"}, {"frequency_cm-1": 262, "symmetry": "T1g", "allowed_in": "neither Raman nor infrared", "gruneisen_parameter": 1.9, "slope_cm-1_per_GPa": 2.4, "kinetic_energy_and_motion": "O 100%"}, {"frequency_cm-1": 291, "symmetry": "A2u", "allowed_in": "neither Raman nor infrared", "gruneisen_parameter": 1.2, "slope_cm-1_per_GPa": 1.6, "kinetic_energy_and_motion": "Ru 57%, Tb 42%"}, {"frequency_cm-1": 318, "symmetry": "T1u", "allowed_in": "infrared", "gruneisen_parameter": 0.78, "slope_cm-1_per_GPa": 1.2, "kinetic_energy_and_motion": "O 74%, Ru 25%"}, {"frequency_cm-1": 322, "symmetry": "T2u", "allowed_in": "neither Raman nor infrared", "gruneisen_parameter": 1.45, "slope_cm-1_per_GPa": 2.2, "kinetic_energy_and_motion": "O 94%"}, {"frequency_cm-1": 337, "symmetry": "T2g", "allowed_in": "Raman", "gruneisen_parameter": 1.63, "slope_cm-1_per_GPa": 2.6, "kinetic_energy_and_motion": "O 100%"}, {"frequency_cm-1": 370, "symmetry": "Eg", "allowed_in": "Raman", "gruneisen_parameter": 1.73, "slope_cm-1_per_GPa": 3.0, "kinetic_energy_and_motion": "O 100%"}, {"frequency_cm-1": 407, "symmetry": "T1u", "allowed_in": "infrared", "gruneisen_parameter": 1.73, "slope_cm-1_per_GPa": 3.3, "kinetic_energy_and_motion": "O 81%"}, {"frequency_cm-1": 424, "symmetry": "T2g", "allowed_in": "Raman", "gruneisen_parameter": 1.45, "slope_cm-1_per_GPa": 2.9, "kinetic_energy_and_motion": "O 100%"}, {"frequency_cm-1": 440, "symmetry": "A2u", "allowed_in": "neither Raman nor infrared", "gruneisen_parameter": 0.44, "slope_cm-1_per_GPa": 0.9, "kinetic_energy_and_motion": "O 88%"}, {"frequency_cm-1": 479, "symmetry": "Eu", "allowed_in": "neither Raman nor infrared", "gruneisen_parameter": 1.12, "slope_cm-1_per_GPa": 2.5, "kinetic_energy_and_motion": "O 70%, Ru 29%; stretches Ru–O"}, {"frequency_cm-1": 481, "symmetry": "T1u", "allowed_in": "infrared", "gruneisen_parameter": 1.39, "slope_cm-1_per_GPa": 3.2, "kinetic_energy_and_motion": "O 85%"}, {"frequency_cm-1": 514, "symmetry": "A1g", "allowed_in": "Raman", "gruneisen_parameter": 1.12, "slope_cm-1_per_GPa": 2.7, "kinetic_energy_and_motion": "O 100%"}, {"frequency_cm-1": 554, "symmetry": "T1u", "allowed_in": "infrared", "gruneisen_parameter": 1.88, "slope_cm-1_per_GPa": 4.9, "kinetic_energy_and_motion": "O 91%; stretches Ru–O"}, {"frequency_cm-1": 559, "symmetry": "T1g", "allowed_in": "neither Raman nor infrared", "gruneisen_parameter": 2.01, "slope_cm-1_per_GPa": 5.3, "kinetic_energy_and_motion": "O 100%; stretches Ru–O"}, {"frequency_cm-1": 578, "symmetry": "T2g", "allowed_in": "Raman", "gruneisen_parameter": 1.31, "slope_cm-1_per_GPa": 3.6, "kinetic_energy_and_motion": "O 100%"}, {"frequency_cm-1": 616, "symmetry": "T2u", "allowed_in": "neither Raman nor infrared", "gruneisen_parameter": 1.83, "slope_cm-1_per_GPa": 5.3, "kinetic_energy_and_motion": "O 96%; stretches Ru–O"}, {"frequency_cm-1": 692, "symmetry": "T2g", "allowed_in": "Raman", "gruneisen_parameter": 1.53, "slope_cm-1_per_GPa": 5.0, "kinetic_energy_and_motion": "O 100%; stretches Ru–O"}], "bulk_modulus_GPa": 212}, "ground_state": {"method": "r²SCAN", "program": "our DFT code", "energy_above_hull_meV_per_atom": 0, "magnetic_order_without_4f_moments": "antiferromagnetic", "kind_of_order_is_decided_in_this_method": false}, "notes_on_the_results": {"notes": ["A separate calculation of its harmonic spectrum, by frozen waves, found no imaginary mode at its own wavevectors.", "The remaining notes are on the crystal's structure and ground state.", "The magnetic order is undecided, since the states that were compared may fill their orbitals differently.", "In its magnetic order, a distortion shifts atoms by up to 0.02 Å, which is averaged out in the structure that is given.", "Without a U, the gap in r²SCAN of a compound with moments on an open d shell can be several times too narrow.", "The ground state leaves out spin–orbit coupling, which is strong on Ru, and can change or remove the moments, and with them the order and any gap."]}, "run_times": {"this_property": ["Our DFT code, r²SCAN relaxation in a fixed cell, 5 runs (44 atoms, 72 k-points, spin-polarised): from 34 s (1 step) to 82 s (5 steps) on 16 vCPUs (AMD EPYC), summing to 4.7 min.", "Our DFT code, r²SCAN finite-difference Γ-point phonons with their ground state, 3 runs (44 atoms, 72 k-points, spin-polarised): 83 min to 2.6 h each on 16 vCPUs (Intel Xeon), summing to 5.6 h.", "Together these used 90 vCPU-hours."]}}